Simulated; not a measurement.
{"formula": "Y4CoZn", "space_group": "C2/c", "property": "magnetic ground state among collinear orders", "method": {"name": "r²SCAN", "program": "dft", "known_error": "On metals of V to Ni other than oxides and halides in our tests, it told rightly whether a magnet has a net moment or is an antiferromagnet in 82 of 96, made strong magnets' net moments 14% too large on average, and gave moments to 13 of 22 that have no magnetic order. Its competing phases and elements may have used any of our builds. Put on one zero, their energies agreed within 0.13 meV per atom in nine of ten, but about one magnetic run in fifty ended in another state."}, "notes": ["The moments are spins alone, and a site's is that within a sphere whose radius is about 0.4 of its atom's shortest bond.", "A label such as Y1 counts that element's sites, in the structure's order.", "r²SCAN puts the magnetic metals Cr, Fe and Co too low in energy beside many of their compounds, so one that has been made can seem unstable, most of all where that element is among its competing phases.", "Plain r²SCAN's moments in the antiferromagnetic metals that we tested were about right where the measured ones are large, but 1 to 2 μB too high where those are about 2 μB or less. Plain r²SCAN also gives moments, small or large, to many metals that have no magnetic order."], "caution": "Some of these results are doubtful; see the notes after them.", "structure": {"cell": {"a": 8.325, "b": 12.337, "c": 6.229, "beta": 104.87}, "sites": [["Y", "8f", 0.1035, 0.1707, 0.0363], ["Y", "8f", 0.2079, 0.4201, 0.4179], ["Co", "4e", 0, 0.0032, 0.25], ["Zn", "4e", 0, 0.6292, 0.25]], "relaxed_in": "r²SCAN", "starting_structure": "a calculated one from the Alexandria database"}, "values": {"magnetic_order": "antiferromagnetic", "kind_of_order_is_decided_in_this_method": true, "net_moment_μB_per_formula_unit": 0.0, "site_moments_μB": {"Y1": [0.14, -0.14, 0.11, -0.11], "Y2": [0.17, -0.17, 0.1, -0.1], "Co": [1.13, -1.13]}, "list_of_orders": [{"order": "the ground state's order (spins opposed in none of the Co–Co pairs at 3.11 Å and half at 7.42 Å)", "energy_meV_per_magnetic_atom": -14.2}, {"order": "spins opposed in none of the Co–Co pairs at 3.11 Å and all at 7.42 Å", "energy_meV_per_magnetic_atom": -10.6}, {"order": "parallel spins on Co", "energy_meV_per_magnetic_atom": 0}, {"order": "spins opposed in half of the Co–Co pairs at 3.11 Å and all at 7.42 Å (0.9 μB on Co)", "energy_meV_per_magnetic_atom": 45}, {"order": "spins opposed in all of the Co–Co pairs at 3.11 Å and all at 7.42 Å (0.8 μB on Co)", "energy_meV_per_magnetic_atom": 62}]}, "ground_state": {"method": "r²SCAN", "program": "dft", "energy_above_hull_meV_per_atom": 52}, "notes_on_the_results": {"notes": ["By their coarse meshes of k-points, the list's energies can be several meV off.", "Spins are parallel out to 6.23 Å, and opposed in half of the Co–Co pairs at 7.44 Å and in half at 7.58 Å. The spins form alternating (110) layers, 6.7 Å apart.", "This is the lowest state found from ten collinear starts. The list's distances and energies, per Co, are from rougher runs with fewer k-points, on the structure relaxed from parallel spins. With the two compared states relaxed and with the full k-points, this state lies 18.0 meV per Co below the state whose large Co spins are parallel. The list leaves out further states, from +57 up.", "In its magnetic order, a distortion shifts atoms by up to 0.02 Å, which is averaged out in the structure that is given."]}}